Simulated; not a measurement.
{"formula": "SrAl12O19", "space_group": "P6_3mc", "property": "spin–orbit splittings at the band edges", "method": {"name": "r²SCAN with spin–orbit coupling", "program": "dft", "known_error": "In our tests on 11 semiconductors with no atom heavier than tellurium, r²SCAN's split-off energies were typically 5% under the measured ones (in Carrier and Wei, arXiv:cond-mat/0403409), while its gaps are usually too narrow, and its spin splittings have had only one test against measurement (Sakano et al., arXiv:1205.3005)."}, "notes": ["The bands, and so the gap, were made self-consistent with spin–orbit coupling, with no atom moved.", "The remaining notes are on the crystal's structure and ground state.", "The gap in r²SCAN is typically 20 to 30% too narrow, by our tests."], "structure": {"cell": {"a": 5.567, "c": 22.023}, "sites": [["Sr", "2b", "1/3", "2/3", 0.0002], ["Al", "2a", 0, 0, 0.0132], ["Al", "2a", 0, 0, 0.2527], ["Al", "2b", "1/3", "2/3", 0.2807], ["Al", "2b", "1/3", "2/3", 0.4433], ["Al", "2b", "1/3", "2/3", 0.5621], ["Al", "2b", "1/3", "2/3", 0.7245], ["Al", "6c", 0.1676, 0.8324, 0.8612], ["Al", "6c", 0.1693, 0.8307, 0.1445], ["O", "2a", 0, 0, 0.1027], ["O", "2a", 0, 0, 0.3989], ["O", "2b", "1/3", "2/3", 0.1981], ["O", "2b", "1/3", "2/3", 0.8068], ["O", "6c", 0.1546, 0.8454, 0.7001], ["O", "6c", 0.1555, 0.8445, 0.3035], ["O", "6c", 0.1809, 0.8191, 0.5036], ["O", "6c", 0.4976, 0.5024, 0.1047], ["O", "6c", 0.4979, 0.5021, 0.9007]], "relaxed_in": "r²SCAN", "starting_structure": "a calculated one from the Alexandria database"}, "values": {"r²SCAN_gap_without_the_coupling_eV": 5.55, "r²SCAN_gap_with_the_coupling_eV": 5.55, "valence_top_at": "Γ", "conduction_bottom_at": "Γ", "valence_spin_splitting_meV": 0, "conduction_spin_splitting_meV": 0, "conduction_spin_splitting_coefficient_α_eV_Å": "under 0.05"}, "measured": ["Measured on SrAl12O19 (magnetoplumbite, P63/mmc): band gap 7.6 eV (approximate)."], "ground_state": {"method": "r²SCAN", "program": "dft", "energy_above_hull_meV_per_atom": 0, "magnetic_order": "none"}, "notes_on_the_results": {"notes": ["Without the coupling, neither edge is a threefold level that lies clear of the other bands, so no split-off energy is given.", "Spins at the valence edge: the band's two branches lie within 1 meV of each other. At Γ the level is fourfold, or nearly, so no one linear coefficient describes it.", "Spins at the conduction edge: the band's two branches lie within 1 meV of each other. Near Γ they have no splitting that is linear in k, or one with a coefficient under 0.05 eV Å."]}, "run_times": {"this_property": ["r²SCAN+SOC single point with band energies (64 atoms, 16 k-points, with a search for the band edges over many further k-points): 2.6 min on 16 vCPUs (AMD EPYC)."]}}